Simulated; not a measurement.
{"material": "amorphous SiO₂/largely crystalline HfO₂ with an oxide layer of 75% Nb and 25% Th", "family": "dipole layers between amorphous silica and largely crystalline hafnia", "design": {"dopant": "Nb", "codopant": "Th", "share": 25}, "added_cations_1e14_per_cm2": {"Nb": 5.44, "Th": 1.81}, "method": "Learned potentials made this structure. NEP89 quenched the two films, and PET-MAD relaxed them, and then, with every mass set to 25 u, melted the middle of the stack at 5000 K, held it at 3200 K for 4.5 ps, cooled it to 1400 K in 9 ps and then to 100 K, and relaxed it. r²SCAN at 500 eV (PAW, Γ point, dipole correction) then relaxed it for up to 12 steps, towards 0.12 eV/Å. Atoms tagged 0 stayed where the potentials put them, and those tagged 2 moved as one body. The undoped stacks' and crystalline oxides' values were calculated beforehand in the DFT code, with the same PAW files. A threshold shift is the vacuum step of a blank, which is the same stack with a layer of HfO₂, less this stack's.", "check_against_measurements": "This method missed its check: for six elements, differences between mean shifts were 0.32 V off, where 0.25 was allowed and predicting no change gives 0.44. That supports a large change's direction, and not its size. The other quantities are unchecked. No measured shift was compared for Nb. No measured shift was compared for Th.", "limits": "There is no silicon channel, gate metal or fixed charge, and the layer was put at the interface by hand. The potentials have no explicit long-range electrostatics. PET-MAD's energies favour large dipoles more than r²SCAN's do, so it probably exaggerates differences between layers. The slab's free faces can set its gap. The melt's height is fixed by an assumed volume for each oxide, which the added thickness mostly repeats.", "note": "This is one small glass. Its step scatters from glass to glass by 0.6 to 1.2 V, depending on the layer, so only the mean of many is a prediction. A state's shares are as the DFT code divides it among the atoms, and another division would give other shares.", "zero_of_the_shifts": "The blank only adds HfO₂ to HfO₂, which should shift nothing, yet its vacuum step lies 0.26 ± 0.05 V from that of the stack with no layer, for an unknown cause. So the zero of these shifts is unsure by about that much, and those from the blank were mostly more negative than the measured ones. This layer's mean shift is negative from the blank and positive from the stack with no layer, so the calculation doesn't show which way it moves a threshold.", "threshold_shift_of_all_cells_V": {"mean": -0.131, "standard_error": 0.058, "cells": 126, "mean_from_the_stack_with_no_layer": 0.15}, "r2SCAN": {"vacuum_step_hafnia_less_silica_eV": -1.877, "slab_gap_eV": 3.589, "highest_filled_state_shares": {"Si": 0.04, "O": 0.95, "Hf": 0.0, "Nb": 0.01, "Th": 0.0}, "lowest_empty_state_shares": {"Si": 0.0, "O": 0.33, "Hf": 0.02, "Nb": 0.62, "Th": 0.03}, "threshold_shift_V": -0.098, "largest_force_left_eV_per_angstrom": 0.332, "dopants": {"Nb": {"effective_coordination_number": 4.08, "oxygen_bond_angstrom": 1.889, "share_of_its_oxygens_on_Si": 0.14, "share_of_its_oxygens_on_Hf": 0.41}, "Th": {"effective_coordination_number": 5.93, "oxygen_bond_angstrom": 2.364, "share_of_its_oxygens_on_Si": 0.25, "share_of_its_oxygens_on_Hf": 0.33}}, "Si_O_Si_bridges": 47, "oxygens_on_one_Si": 4, "O_O_bonds": 0}, "structure_from_the_learned_potentials": {"cell_angstrom": [10.5, 10.5, 30.0], "elements": "Si Si O O O Si O Si Si O O Si O O Si O O O O O O Si O O Si Si Si Si O O O Si O O O O Si O Si O O O O O Si O O O Si O O Si O Si O O Si O O O Si O Si O O O O O Si O Si O O O O Hf O Hf O Hf O O Hf O Hf Hf O O Hf O O O Hf O Hf O Hf O O O Hf O Hf O Hf Hf O Hf O O O O O O O O O O O O Hf O O O O Hf Hf O O Hf O O O Hf Hf Hf O Hf O O Hf O O O Nb O O O Nb O O Th O Nb O Nb O O O O O O O Nb O Nb Th O O O O", "tags": "011011000100011110110110101111011001110111111100100100111010000011000100212111112222122221121212211111221112212111212121221212121222212221112211111111111111111111111111111", "positions_angstrom": [[5.265, 9.789, 6.327], [7.555, 5.763, 9.337], [1.448, 5.848, 13.657], [4.364, 3.748, 6.732], [8.636, 5.317, 10.459], [1.039, 4.582, 12.768], [2.082, 4.79, 7.382], [4.171, 7.804, 8.34], [0.012, 1.104, 7.054], [3.696, 9.612, 12.008], [4.382, 6.175, 8.06], [0.307, 8.926, 6.062], [2.952, 1.602, 7.537], [9.7, 1.491, 13.391], [9.486, 8.347, 11.513], [10.138, 4.042, 13.354], [6.78, 5.494, 12.576], [5.263, 8.869, 7.704], [9.517, 2.973, 11.11], [9.592, 9.86, 12.065], [6.665, 4.502, 8.852], [4.084, 8.141, 11.495], [1.778, 2.923, 9.287], [0.81, 10.486, 6.165], [0.025, 0.133, 13.146], [8.231, 9.89, 6.299], [1.664, 7.262, 12.919], [6.79, 6.919, 11.813], [2.358, 3.686, 12.542], [1.472, 0.429, 12.46], [0.596, 0.721, 8.552], [6.49, 3.908, 12.591], [2.851, 6.291, 16.29], [3.448, 6.298, 5.691], [4.139, 8.991, 5.401], [8.159, 7.691, 12.174], [2.863, 0.424, 11.633], [6.561, 3.219, 11.085], [2.056, 1.378, 8.87], [2.927, 7.103, 11.928], [9.384, 8.246, 9.897], [9.63, 1.257, 16.493], [6.615, 6.758, 10.197], [4.916, 3.738, 13.031], [9.953, 4.4, 10.411], [3.802, 1.691, 11.921], [1.498, 8.148, 5.271], [10.365, 4.466, 8.858], [9.24, 2.863, 12.726], [6.758, 9.815, 5.64], [2.825, 8.132, 7.482], [5.681, 3.53, 9.755], [8.307, 6.558, 8.152], [2.994, 7.885, 5.874], [4.103, 8.103, 9.893], [2.663, 0.449, 10.02], [3.786, 3.3, 11.931], [8.932, 0.849, 6.691], [0.354, 7.701, 12.103], [9.318, 9.075, 5.373], [3.603, 5.219, 6.952], [0.397, 2.699, 6.943], [4.455, 2.186, 7.338], [5.073, 0.924, 6.501], [4.246, 3.957, 10.484], [0.66, 5.052, 11.249], [5.297, 2.321, 8.737], [10.45, 8.149, 7.48], [1.056, 3.74, 8.052], [5.488, 7.784, 12.196], [9.045, 8.014, 8.31], [8.076, 9.159, 7.732], [2.115, 5.767, 24.669], [5.665, 4.746, 21.094], [9.11, 5.767, 24.666], [9.201, 8.715, 19.309], [9.093, 7.269, 20.931], [3.929, 6.145, 20.574], [6.142, 8.495, 17.356], [7.401, 0.761, 20.583], [9.104, 2.958, 24.725], [2.109, 0.517, 24.675], [0.361, 1.809, 24.303], [0.365, 0.555, 22.72], [9.104, 3.402, 19.446], [9.117, 9.646, 23.206], [9.115, 0.518, 24.677], [0.361, 3.281, 22.917], [3.862, 7.057, 24.301], [7.497, 2.116, 18.888], [3.879, 10.063, 18.889], [5.612, 8.207, 24.728], [7.49, 6.042, 20.576], [5.608, 0.516, 24.662], [2.084, 8.642, 19.288], [7.37, 0.55, 22.719], [2.113, 4.394, 23.198], [2.06, 3.75, 17.439], [1.96, 4.676, 20.992], [1.646, 0.986, 16.906], [5.655, 3.447, 19.429], [5.495, 9.909, 21.027], [9.108, 4.392, 23.2], [7.348, 5.803, 22.719], [0.345, 6.155, 20.638], [3.859, 0.777, 20.596], [0.371, 10.114, 18.995], [5.605, 4.397, 23.202], [2.115, 2.959, 24.726], [9.109, 1.934, 20.866], [2.112, 8.209, 24.727], [9.105, 4.647, 21.109], [2.156, 7.192, 20.831], [5.639, 1.91, 20.753], [7.367, 8.527, 22.916], [9.207, 9.95, 21.04], [5.608, 5.765, 24.68], [0.405, 7.563, 19.128], [3.85, 0.548, 22.714], [3.801, 7.545, 19.011], [5.613, 9.638, 23.198], [5.605, 2.957, 24.726], [2.144, 9.892, 20.964], [3.863, 8.524, 22.909], [4.855, 7.379, 15.068], [3.857, 1.808, 24.295], [2.235, 3.382, 19.433], [3.859, 3.271, 22.901], [2.153, 1.919, 20.889], [7.362, 7.056, 24.303], [0.365, 8.527, 22.906], [0.367, 5.804, 22.714], [7.355, 3.277, 22.907], [0.376, 0.858, 20.601], [0.365, 7.061, 24.297], [2.114, 9.645, 23.2], [3.867, 5.8, 22.717], [5.501, 8.773, 19.228], [10.365, 5.044, 18.988], [3.829, 2.089, 15.683], [7.358, 1.811, 24.297], [9.117, 8.207, 24.729], [9.29, 3.777, 17.089], [7.382, 4.596, 19.143], [4.127, 0.851, 16.985], [5.467, 3.249, 17.462], [7.936, 6.207, 15.945], [1.22, 3.094, 15.043], [0.17, 10.115, 16.558], [5.956, 0.74, 16.878], [2.119, 8.259, 14.114], [4.093, 4.322, 15.943], [7.372, 9.736, 19.278], [3.001, 8.001, 15.751], [3.878, 9.759, 16.084], [0.676, 2.671, 16.627], [5.376, 5.806, 17.272], [6.181, 3.959, 15.222], [8.231, 6.976, 18.612], [1.741, 8.772, 17.069], [0.112, 6.464, 16.436], [9.33, 9.085, 17.216], [3.776, 2.047, 18.911], [6.24, 7.014, 16.296], [3.907, 4.63, 19.279], [9.29, 5.845, 17.304], [7.283, 2.518, 16.376], [7.717, 3.072, 13.281], [0.144, 9.955, 14.626], [0.39, 2.403, 19.083], [5.81, 7.206, 20.48]]}, "structure_after_r2SCAN": {"cell_angstrom": [10.5, 10.5, 30.0], "elements": "Si Si O O O Si O Si Si O O Si O O Si O O O O O O Si O O Si Si Si Si O O O Si O O O O Si O Si O O O O O Si O O O Si O O Si O Si O O Si O O O Si O Si O O O O O Si O Si O O O O Hf O Hf O Hf O O Hf O Hf Hf O O Hf O O O Hf O Hf O Hf O O O Hf O Hf O Hf Hf O Hf O O O O O O O O O O O O Hf O O O O Hf Hf O O Hf O O O Hf Hf Hf O Hf O O Hf O O O Nb O O O Nb O O Th O Nb O Nb O O O O O O O Nb O Nb Th O O O O", "tags": "011011000100011110110110101111011001110111111100100100111010000011000100212111112222122221121212211111221112212111212121221212121222212221112211111111111111111111111111111", "positions_angstrom": [[5.265, 9.789, 6.327], [7.558, 5.759, 9.329], [1.536, 5.812, 13.601], [4.364, 3.748, 6.732], [8.655, 5.383, 10.455], [0.972, 4.439, 12.914], [2.082, 4.79, 7.382], [4.171, 7.804, 8.34], [0.012, 1.104, 7.054], [3.739, 9.662, 12.008], [4.382, 6.175, 8.06], [0.307, 8.926, 6.062], [2.952, 1.602, 7.537], [9.731, 1.558, 13.22], [9.593, 8.345, 11.457], [9.875, 4.127, 13.265], [6.817, 5.628, 12.559], [5.263, 8.869, 7.704], [9.411, 2.981, 10.991], [9.778, 9.85, 12.011], [6.665, 4.502, 8.852], [4.166, 8.204, 11.478], [1.763, 2.914, 9.286], [0.81, 10.486, 6.165], [0.154, 0.268, 12.992], [8.231, 9.89, 6.299], [1.729, 7.192, 12.795], [6.87, 7.002, 11.745], [2.224, 3.531, 12.379], [1.593, 0.616, 12.372], [0.596, 0.721, 8.552], [6.371, 4.08, 12.84], [3.014, 6.737, 16.163], [3.448, 6.298, 5.691], [4.139, 8.991, 5.401], [8.25, 7.753, 12.137], [3.002, 0.52, 11.585], [6.401, 3.4, 11.213], [2.056, 1.378, 8.87], [3.098, 7.083, 11.958], [9.417, 8.287, 9.863], [9.836, 1.727, 16.231], [6.635, 6.808, 10.147], [4.668, 4.084, 12.955], [9.953, 4.433, 10.414], [3.965, 1.775, 11.878], [1.498, 8.148, 5.271], [10.365, 4.466, 8.858], [9.104, 2.882, 12.584], [6.758, 9.815, 5.64], [2.825, 8.132, 7.482], [5.651, 3.56, 9.784], [8.307, 6.558, 8.152], [2.994, 7.885, 5.874], [4.089, 8.148, 9.882], [2.754, 0.481, 9.988], [3.71, 3.384, 11.823], [8.932, 0.849, 6.691], [0.458, 7.627, 11.936], [9.318, 9.075, 5.373], [3.603, 5.219, 6.952], [0.397, 2.699, 6.943], [4.455, 2.186, 7.338], [5.073, 0.924, 6.501], [4.144, 3.996, 10.357], [0.62, 4.992, 11.349], [5.297, 2.321, 8.737], [10.45, 8.149, 7.48], [1.056, 3.74, 8.052], [5.62, 7.952, 12.112], [9.045, 8.014, 8.31], [8.076, 9.159, 7.732], [2.332, 6.368, 24.302], [5.864, 5.308, 20.697], [9.327, 6.368, 24.298], [9.388, 9.235, 19.026], [9.291, 7.822, 20.609], [4.151, 6.699, 20.196], [6.306, 9.027, 16.985], [7.609, 1.334, 20.21], [9.321, 3.559, 24.358], [2.326, 1.118, 24.308], [0.578, 2.41, 23.936], [0.582, 1.156, 22.352], [9.31, 3.948, 19.071], [9.334, 10.247, 22.838], [9.332, 1.119, 24.309], [0.578, 3.882, 22.549], [4.08, 7.658, 23.934], [7.721, 2.624, 18.505], [4.048, 10.642, 18.514], [5.829, 8.808, 24.361], [7.694, 6.584, 20.208], [5.825, 1.118, 24.294], [2.295, 9.183, 18.99], [7.587, 1.151, 22.352], [2.33, 4.996, 22.83], [2.245, 4.228, 17.013], [2.197, 5.248, 20.614], [1.852, 1.502, 16.6], [5.845, 4.007, 18.992], [5.684, 10.497, 20.649], [9.325, 4.993, 22.832], [7.565, 6.404, 22.352], [0.555, 6.695, 20.275], [4.074, 1.384, 20.226], [0.559, 10.656, 18.649], [5.822, 4.998, 22.834], [2.332, 3.56, 24.358], [9.326, 2.508, 20.501], [2.33, 8.81, 24.36], [9.329, 5.212, 20.732], [2.381, 7.751, 20.499], [5.86, 2.499, 20.361], [7.584, 9.128, 22.549], [9.422, 10.536, 20.691], [5.825, 6.366, 24.312], [0.606, 8.123, 18.832], [4.067, 1.149, 22.346], [4.015, 8.114, 18.668], [5.83, 10.24, 22.831], [5.822, 3.558, 24.358], [2.351, 10.49, 20.613], [4.08, 9.125, 22.541], [4.909, 7.796, 14.755], [4.074, 2.409, 23.928], [2.442, 3.965, 19.04], [4.077, 3.872, 22.533], [2.358, 2.517, 20.501], [7.579, 7.658, 23.936], [0.582, 9.128, 22.539], [0.584, 6.406, 22.347], [7.572, 3.878, 22.539], [0.59, 1.431, 20.239], [0.582, 7.662, 23.93], [2.331, 10.246, 22.832], [4.084, 6.402, 22.35], [5.704, 9.345, 18.868], [10.614, 5.566, 18.618], [3.929, 2.594, 15.401], [7.575, 2.412, 23.93], [9.334, 8.808, 24.361], [9.472, 4.26, 16.745], [7.601, 5.124, 18.784], [4.179, 1.234, 16.586], [5.808, 3.856, 16.992], [8.084, 6.706, 15.598], [1.204, 3.604, 14.642], [0.359, 10.542, 16.375], [6.029, 1.242, 16.59], [2.063, 8.323, 13.931], [4.244, 4.806, 15.546], [7.573, 10.27, 18.951], [3.089, 8.38, 15.468], [3.968, 10.216, 15.597], [0.83, 3.144, 16.308], [5.6, 6.313, 16.863], [6.324, 4.252, 14.609], [8.436, 7.479, 18.3], [1.938, 9.281, 16.82], [0.255, 7.025, 16.122], [9.46, 9.558, 16.954], [4.014, 2.67, 18.552], [6.398, 7.558, 15.906], [4.112, 5.212, 18.857], [9.435, 6.355, 16.947], [7.507, 2.853, 16.003], [7.609, 2.931, 13.22], [0.347, 10.218, 14.52], [0.6, 2.936, 18.675], [6.034, 7.776, 20.093]]}, "run_times": ["melt and quench of 2 cells with the learned potential PET-MAD, 64 runs (171 atoms): 2,318 to 5,538 s each on 4 vCPUs (AMD EPYC, Intel Xeon).", "r²SCAN relaxation, 128 runs (171 atoms): 137 to 704 s each on 16 vCPUs (AMD EPYC, Intel Xeon).", "HSE06 single point, 4 runs (171 atoms): 494 to 1,164 s each on 16 vCPUs (AMD EPYC, Intel Xeon)."]}